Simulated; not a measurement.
{"formula": "AgMg2GeTe4", "space_group": "I-42m", "property": "electric field gradients and quadrupole couplings", "method": {"name": "r²SCAN+rVV10", "program": "dft", "known_error": "In our tests on 74 crystals, 83 quadrupole couplings of various elements lay typically 10% from the measured ones, and within 25% four times in five, though small ones can be far off."}, "notes": ["The gradients are for atoms at rest. Vzz is the tensor's principal value of largest size. A coupling is the size of eQVzz/h, for the isotope's tabulated quadrupole moment Q (Stone, IAEA, INDC(NDS)-0833, 2021).", "Spin–orbit coupling is left out, which can move the gradients at and beside Te. In our tests it moved some heavy elements' by next to nothing, and Bi's in Bi₂Se₃ by over half."], "caution": "Some of these results are doubtful; see the notes after them.", "values": {"sites": {"Ag": {"Vzz_1e21_V_per_m2": 1.92, "asymmetry": 0.0}, "Mg": {"Vzz_1e21_V_per_m2": 0.16, "asymmetry": 0.0, "Vzz_axis": "along c", "isotope": "25Mg", "quadrupole_coupling_size_MHz": 0.792, "highest_NQR_line_MHz": 0.238}, "Ge": {"Vzz_1e21_V_per_m2": -0.4, "asymmetry": 0.0, "isotope": "73Ge", "quadrupole_coupling_size_MHz": 1.91, "highest_NQR_line_MHz": 0.319}, "Te": {"Vzz_1e21_V_per_m2": 33.1, "asymmetry": 0.03}}}, "structure": {"cell": {"a": 6.487, "c": 12.469}, "sites": [["Ag", "2a", 0, 0, 0], ["Mg", "4d", 0, 0.5, 0.25], ["Ge", "2b", 0, 0, 0.5], ["Te", "8i", 0.2482, 0.2482, 0.3765]], "relaxed_in": "r²SCAN+rVV10", "starting_structure": "a calculated one from the Alexandria database"}, "ground_state": {"method": "r²SCAN+rVV10", "program": "dft", "energy_above_hull_meV_per_atom": 96, "magnetic_order": "none"}, "notes_on_the_results": {"notes": ["At Ag, Ge and Te, a coarser mesh of k-points may change the gradient by up to a quarter, or by 0.04 × 10²¹ V/m² where it is small."]}, "run_times": {"this_property": ["r²SCAN+rVV10 single point with electric field gradients, 2 runs (8 atoms): 18 s (800 k-points) and 26 s (1,600 k-points) on 16 vCPUs (AMD EPYC)."]}}